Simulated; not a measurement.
{"formula": "TcC3O3Cl", "space_group": "I-43m", "property": "Bader charges", "method": {"name": "r²SCAN+rVV10, with Bader's analysis of the density", "program": "our DFT code", "known_error": "In our tests on over 100 crystals, our DFT code's and VASP's mean charges of an element differed by 0.01 e in the median, and by about 0.3 e at most, in perchlorates, where our DFT code's match a calculation with all the electrons."}, "notes": ["A Bader charge is not an oxidation state: in a salt it's usually smaller, and in an alloy it also counts how the atoms share the space.", "Our own script averages the atoms' charges, and gives any maximum of the density on a bond between two like atoms of a non-metal or metalloid to those atoms.", "The remaining notes are on the crystal's structure and ground state.", "In a crystal of molecules, the gap in r²SCAN+rVV10 was typically 35 to 45% narrower than by G₀W₀ in our tests."], "values": {"mean_charges_e": {"Tc": 1.2, "C": 0.98, "O": -1.18, "Cl": -0.61}, "mean_basin_volumes_Å3": {"Tc": 13.8, "C": 10.1, "O": 19.1, "Cl": 25.4}}, "structure": {"cell": {"a": 10.113}, "sites": [["Tc", "8c", 0.1349, 0.1349, 0.1349], ["C", "24g", 0.1368, 0.1368, 0.3216], ["O", "24g", 0.1387, 0.1387, 0.435], ["Cl", "8c", 0.382, 0.382, 0.382]], "relaxed_in": "r²SCAN+rVV10", "starting_structure": "a calculated one from the Materials Cloud three-dimensional crystals database, as copied in the data set Massive Atomic Diversity"}, "ground_state": {"method": "r²SCAN+rVV10", "program": "our DFT code", "energy_above_hull_meV_per_atom": 131, "magnetic_order": "none"}, "notes_on_the_results": {"notes": ["The basins leave out 2% of the cell, where the density is under 0.001 electrons per bohr³."]}, "run_times": {"this_property": ["Our DFT code, r²SCAN+rVV10 single point with Bader charges (32 atoms, 5×5×5 k-mesh): 28 s on 16 vCPUs (Intel Xeon)."]}}